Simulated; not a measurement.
{"material": "amorphous SiO₂/largely crystalline HfO₂ with an oxide layer of Tc", "family": "dipole layers between amorphous silica and largely crystalline hafnia", "design": {"dopant": "Tc", "codopant": null, "share": 50}, "added_cations_1e14_per_cm2": {"Tc": 7.26}, "method": "Learned potentials made this structure. NEP89 quenched the two films, and PET-MAD relaxed them, and then, with every mass set to 25 u, melted the middle of the stack at 5000 K, held it at 3200 K for 4.5 ps, cooled it to 1400 K in 9 ps and then to 100 K, and relaxed it. r²SCAN at 500 eV (PAW, Γ point, dipole correction) then relaxed it for up to 12 steps, towards 0.12 eV/Å. Atoms tagged 0 stayed where the potentials put them, and those tagged 2 moved as one body. The undoped stacks' and crystalline oxides' values were calculated beforehand in the DFT code, with the same PAW files. A threshold shift is the vacuum step of a blank, which is the same stack with a layer of HfO₂, less this stack's. In trials with Tc alone, no chain of bonds joined the silica to the hafnia in 8 of 11 cells. The shift of such a cell is that of two separate faces with the oxide between them, and not of a bonded gate stack.", "check_against_measurements": "This method missed its check: for six elements, differences between mean shifts were 0.32 V off, where 0.25 was allowed and predicting no change gives 0.44. That supports a large change's direction, and not its size. The other quantities are unchecked. No measured shift was compared for Tc.", "limits": "There is no silicon channel, gate metal or fixed charge, and the layer was put at the interface by hand. The potentials have no explicit long-range electrostatics. PET-MAD's energies favour large dipoles more than r²SCAN's do, so it probably exaggerates differences between layers. The slab's free faces can set its gap. The melt's height is fixed by an assumed volume for each oxide, which the added thickness mostly repeats.", "note": "This is one small glass. Its step scatters from glass to glass by 0.6 to 1.2 V, depending on the layer, so only the mean of many is a prediction. A state's shares are as the DFT code divides it among the atoms, and another division would give other shares.", "zero_of_the_shifts": "The blank only adds HfO₂ to HfO₂, which should shift nothing, yet its vacuum step lies 0.26 ± 0.05 V from that of the stack with no layer, for an unknown cause. So the zero of these shifts is unsure by about that much, and those from the blank were mostly more negative than the measured ones.", "r2SCAN": {"vacuum_step_hafnia_less_silica_eV": -0.733, "slab_gap_eV": 1.287, "highest_filled_state_shares": {"Si": 0.0, "O": 0.95, "Hf": 0.04, "Tc": 0.0}, "lowest_empty_state_shares": {"Si": 0.0, "O": 0.49, "Hf": 0.03, "Tc": 0.48}, "threshold_shift_V": -0.793, "largest_force_left_eV_per_angstrom": 1.766, "dopants": {"Tc": {"effective_coordination_number": 3.94, "oxygen_bond_angstrom": 1.725, "share_of_its_oxygens_on_Si": 0.0, "share_of_its_oxygens_on_Hf": 0.38}}, "Si_O_Si_bridges": 48, "oxygens_on_one_Si": 0, "O_O_bonds": 0}, "structure_from_the_learned_potentials": {"cell_angstrom": [10.5, 10.5, 33.0], "elements": "Si Si O O Si O Si O Si Si O O O O O O Si O O Si O O Si O O O O O Si O O O O Si O O Si Si O O Si O Si Si O O Si Si O O O O O O Si O O O O O O O Si O O Si O Si Si O O Si O O O Hf Hf O Hf Hf O Hf Hf O O O O O O Hf O O O O O O O O O Hf Hf O O O Hf Hf O O O Hf O O O O Hf O Hf O O Hf Hf O Hf Hf Hf Hf O O O O O Hf O Hf O O O O O Hf O O O Hf O Tc O O O O O O O Tc O O O O O O O O O O Tc O O Tc O O O Tc O Tc O O Tc O O Tc", "tags": "101011110001111000100001101100000001100111100011101010011100011000010001112212221112122122111221222121121112122221211122121121211122221121211122111111111111111111111111111111111111", "positions_angstrom": [[0.843, 4.033, 12.156], [3.743, 7.962, 6.46], [9.701, 9.281, 10.833], [6.683, 7.696, 8.355], [9.225, 6.372, 12.23], [1.21, 7.804, 9.812], [6.22, 9.625, 12.336], [2.712, 5.63, 9.519], [7.82, 4.75, 7.513], [2.595, 2.684, 7.789], [5.491, 1.182, 6.626], [0.624, 1.046, 10.971], [5.003, 5.476, 12.811], [5.21, 0.206, 13.045], [6.05, 9.844, 10.721], [7.615, 5.301, 9.031], [2.109, 6.927, 8.769], [10.08, 1.79, 8.626], [6.123, 6.72, 10.754], [6.416, 6.373, 9.239], [4.412, 10.348, 8.588], [3.906, 3.559, 8.109], [4.159, 0.345, 7.052], [7.794, 0.619, 18.52], [5.903, 8.098, 12.855], [9.396, 4.462, 7.35], [4.324, 2.805, 12.909], [4.247, 1.19, 10.843], [6.806, 7.455, 6.743], [1.114, 6.364, 7.637], [6.284, 1.548, 9.123], [2.072, 2.208, 9.226], [2.573, 7.153, 5.608], [4.028, 4.717, 9.23], [5.128, 5.672, 8.577], [0.382, 3.612, 10.631], [10.098, 8.03, 9.864], [6.64, 1.864, 7.557], [7.368, 5.939, 6.488], [2.395, 4.542, 12.311], [0.983, 1.117, 12.549], [8.055, 2.401, 16.1], [9.366, 9.494, 12.391], [9.496, 8.738, 6.815], [3.752, 9.564, 6.16], [1.523, 3.654, 7.116], [4.082, 1.255, 12.453], [0.593, 2.186, 9.831], [4.449, 4.129, 10.667], [0.493, 5.216, 5.42], [10.305, 5.236, 12.629], [6.892, 3.44, 7.28], [0.662, 2.651, 13.035], [9.544, 8.254, 8.376], [1.056, 6.641, 6.045], [9.399, 6.783, 10.678], [7.828, 9.872, 12.672], [10.448, 10.455, 13.134], [3.296, 7.754, 8.024], [2.926, 1.389, 6.899], [8.011, 1.134, 7.16], [2.55, 0.796, 12.849], [4.023, 4.262, 12.23], [10.473, 7.84, 5.863], [5.292, 7.533, 6.127], [9.605, 1.288, 7.132], [10.063, 10.273, 6.75], [5.269, 0.472, 9.815], [0.107, 3.94, 6.412], [7.954, 8.522, 6.273], [10.096, 2.412, 6.023], [6.142, 6.56, 12.347], [3.174, 2.214, 23.558], [7.978, 7.501, 22.008], [1.833, 3.99, 25.763], [8.552, 0.489, 27.145], [4.181, 1.987, 19.236], [4.551, 7.495, 25.569], [3.306, 0.491, 27.154], [5.967, 2.241, 26.044], [7.289, 5.622, 17.274], [1.672, 9.221, 22.252], [1.765, 2.249, 22.05], [9.803, 3.993, 25.559], [0.439, 2.256, 23.914], [9.802, 0.492, 25.562], [4.602, 2.244, 27.521], [5.684, 0.376, 22.105], [4.552, 0.495, 25.567], [0.719, 5.741, 26.045], [9.6, 6.334, 15.581], [9.62, 7.884, 13.064], [0.446, 3.962, 21.932], [9.8, 7.492, 25.56], [1.832, 7.493, 25.764], [9.693, 9.627, 20.099], [9.85, 2.244, 27.519], [7.41, 9.242, 27.568], [7.409, 5.737, 27.574], [6.818, 2.256, 22.096], [5.966, 9.241, 26.047], [2.909, 4.156, 22.009], [2.742, 1.712, 17.29], [2.159, 2.241, 27.58], [9.514, 7.484, 23.437], [9.567, 0.585, 23.42], [3.253, 5.905, 23.79], [2.16, 9.242, 27.579], [5.662, 4.105, 22.128], [3.304, 7.491, 27.156], [7.081, 0.491, 25.753], [4.552, 3.999, 25.569], [1.832, 0.491, 25.766], [9.441, 5.301, 18.946], [0.719, 2.241, 26.048], [5.666, 2.236, 23.878], [7.026, 5.647, 22.188], [5.697, 5.942, 23.923], [9.851, 9.237, 27.519], [8.555, 7.488, 27.146], [9.554, 3.91, 23.395], [7.408, 2.239, 27.568], [4.298, 0.456, 23.478], [7.045, 9.338, 22.261], [0.718, 9.24, 26.048], [1.645, 5.721, 22.212], [7.082, 3.991, 25.754], [0.372, 7.479, 21.969], [8.135, 0.546, 21.826], [5.834, 8.287, 17.602], [7.078, 7.489, 25.761], [3.304, 3.991, 27.155], [9.85, 5.738, 27.516], [8.555, 3.988, 27.144], [8.39, 2.24, 23.652], [7.648, 3.248, 18.644], [4.601, 5.742, 27.531], [1.797, 8.927, 20.037], [2.158, 5.742, 27.575], [4.268, 3.983, 23.48], [2.604, 7.445, 17.76], [0.504, 9.219, 23.929], [4.603, 9.244, 27.525], [5.964, 5.739, 26.052], [0.511, 0.505, 22.023], [4.304, 7.464, 23.442], [2.925, 7.468, 22.108], [6.684, 9.068, 20.124], [1.09, 4.002, 17.276], [3.217, 3.858, 15.522], [3.75, 3.924, 18.357], [5.399, 7.482, 22.061], [8.492, 9.311, 23.691], [10.046, 7.862, 15.067], [0.011, 7.639, 18.326], [0.045, 0.354, 17.825], [7.701, 6.092, 12.703], [1.175, 8.142, 15.33], [5.715, 2.238, 20.338], [3.266, 9.019, 23.822], [2.967, 0.234, 22.017], [8.127, 3.941, 21.829], [9.095, 9.053, 15.769], [4.478, 10.414, 18.889], [1.526, 7.504, 19.053], [6.884, 5.703, 20.061], [5.716, 9.076, 23.92], [7.812, 4.961, 18.736], [4.304, 7.718, 19.797], [1.651, 6.052, 20.023], [2.548, 2.106, 20.228], [9.544, 0.513, 19.164], [0.494, 5.73, 23.907], [2.656, 3.423, 17.06], [8.471, 5.679, 23.656], [10.01, 1.906, 19.989], [5.307, 8.865, 19.084], [6.697, 0.114, 16.091], [5.526, 2.164, 17.354], [7.056, 1.445, 17.044]]}, "structure_after_r2SCAN": {"cell_angstrom": [10.5, 10.5, 33.0], "elements": "Si Si O O Si O Si O Si Si O O O O O O Si O O Si O O Si O O O O O Si O O O O Si O O Si Si O O Si O Si Si O O Si Si O O O O O O Si O O O O O O O Si O O Si O Si Si O O Si O O O Hf Hf O Hf Hf O Hf Hf O O O O O O Hf O O O O O O O O O Hf Hf O O O Hf Hf O O O Hf O O O O Hf O Hf O O Hf Hf O Hf Hf Hf Hf O O O O O Hf O Hf O O O O O Hf O O O Hf O Tc O O O O O O O Tc O O O O O O O O O O Tc O O Tc O O O Tc O Tc O O Tc O O Tc", "tags": "101011110001111000100001101100000001100111100011101010011100011000010001112212221112122122111221222121121112122221211122121121211122221121211122111111111111111111111111111111111111", "positions_angstrom": [[0.834, 4.027, 12.134], [3.743, 7.962, 6.46], [9.698, 9.28, 10.835], [6.683, 7.696, 8.355], [9.242, 6.387, 12.218], [1.225, 7.827, 9.796], [6.224, 9.588, 12.326], [2.713, 5.628, 9.51], [7.82, 4.75, 7.513], [2.595, 2.684, 7.789], [5.491, 1.182, 6.626], [0.624, 1.04, 10.958], [5.014, 5.446, 12.784], [5.152, 0.138, 12.991], [6.038, 9.822, 10.704], [7.615, 5.301, 9.031], [2.109, 6.927, 8.769], [10.08, 1.79, 8.626], [6.081, 6.743, 10.734], [6.416, 6.373, 9.239], [4.412, 10.348, 8.588], [3.906, 3.559, 8.109], [4.159, 0.345, 7.052], [8.269, 1.547, 17.014], [5.91, 8.066, 12.844], [9.396, 4.462, 7.35], [4.328, 2.77, 12.893], [4.232, 1.19, 10.82], [6.806, 7.455, 6.743], [1.114, 6.364, 7.637], [6.284, 1.548, 9.123], [2.072, 2.208, 9.226], [2.573, 7.153, 5.608], [4.028, 4.717, 9.23], [5.128, 5.672, 8.577], [0.372, 3.607, 10.606], [10.105, 8.035, 9.875], [6.64, 1.864, 7.557], [7.368, 5.939, 6.488], [2.398, 4.507, 12.272], [0.945, 1.101, 12.544], [7.861, 3.817, 14.985], [9.365, 9.423, 12.419], [9.496, 8.738, 6.815], [3.752, 9.564, 6.16], [1.523, 3.654, 7.116], [4.053, 1.222, 12.434], [0.594, 2.18, 9.835], [4.449, 4.112, 10.655], [0.493, 5.216, 5.42], [10.322, 5.236, 12.583], [6.892, 3.44, 7.28], [0.64, 2.646, 13.012], [9.544, 8.254, 8.376], [1.056, 6.641, 6.045], [9.418, 6.763, 10.642], [7.818, 9.85, 12.633], [10.418, 10.451, 13.118], [3.296, 7.754, 8.024], [2.926, 1.389, 6.899], [8.011, 1.134, 7.16], [2.521, 0.788, 12.822], [4.025, 4.237, 12.225], [10.473, 7.84, 5.863], [5.292, 7.533, 6.127], [9.605, 1.288, 7.132], [10.063, 10.273, 6.75], [5.273, 0.465, 9.821], [0.107, 3.94, 6.412], [7.954, 8.522, 6.273], [10.096, 2.412, 6.023], [6.155, 6.533, 12.327], [3.217, 2.537, 22.786], [7.897, 7.826, 21.265], [1.865, 4.304, 25.005], [8.585, 0.803, 26.387], [4.496, 2.639, 18.467], [4.583, 7.808, 24.812], [3.338, 0.805, 26.397], [5.999, 2.554, 25.287], [7.549, 6.711, 16.797], [1.571, 9.539, 21.443], [1.846, 2.547, 21.279], [9.836, 4.307, 24.801], [0.493, 2.555, 23.112], [9.834, 0.806, 24.805], [4.634, 2.558, 26.763], [5.667, 0.741, 21.278], [4.584, 0.808, 24.809], [0.752, 6.055, 25.287], [9.701, 6.327, 15.117], [9.608, 7.83, 13.02], [0.452, 4.274, 21.116], [9.833, 7.806, 24.802], [1.864, 7.807, 25.007], [9.666, 10.201, 18.722], [9.882, 2.557, 26.761], [7.442, 9.556, 26.811], [7.441, 6.051, 26.816], [6.903, 2.574, 21.357], [5.999, 9.555, 25.289], [2.895, 4.559, 21.358], [2.736, 2.66, 16.464], [2.191, 2.555, 26.822], [9.47, 7.809, 22.691], [9.606, 0.906, 22.646], [3.292, 6.298, 23.1], [2.192, 9.556, 26.822], [5.667, 4.384, 21.363], [3.336, 7.805, 26.399], [7.114, 0.805, 24.995], [4.584, 4.312, 24.811], [1.864, 0.805, 25.009], [9.46, 5.916, 18.623], [0.751, 2.554, 25.29], [5.693, 2.537, 23.124], [7.024, 5.947, 21.488], [5.708, 6.234, 23.153], [9.883, 9.551, 26.761], [8.588, 7.801, 26.388], [9.594, 4.225, 22.638], [7.44, 2.552, 26.81], [4.348, 0.782, 22.723], [7.058, 9.701, 21.477], [0.75, 9.554, 25.29], [1.567, 6.037, 21.439], [7.114, 4.305, 24.997], [0.272, 7.801, 21.154], [8.166, 0.865, 21.114], [6.13, 9.154, 16.616], [7.11, 7.803, 25.003], [3.336, 4.305, 26.398], [9.883, 6.052, 26.758], [8.587, 4.302, 26.386], [8.43, 2.57, 22.912], [7.75, 4.029, 17.595], [4.634, 6.056, 26.773], [1.707, 9.15, 19.105], [2.191, 6.056, 26.818], [4.311, 4.298, 22.745], [2.73, 7.756, 16.995], [0.536, 9.554, 23.13], [4.636, 9.557, 26.768], [5.997, 6.052, 25.294], [0.471, 0.822, 21.128], [4.24, 7.792, 22.706], [2.825, 7.792, 21.309], [6.85, 9.67, 19.271], [1.396, 5.107, 16.661], [3.517, 4.862, 14.94], [4.002, 4.629, 17.77], [5.287, 7.819, 21.321], [8.499, 9.632, 22.928], [10.215, 7.91, 15.243], [0.035, 7.853, 17.183], [0.499, 0.66, 16.524], [7.703, 6.05, 12.621], [1.295, 8.217, 14.735], [6.096, 2.659, 19.455], [3.304, 9.286, 23.1], [2.909, 0.508, 21.359], [8.154, 4.284, 21.094], [9.104, 9.159, 15.334], [4.684, 11.119, 17.975], [1.542, 7.734, 18.154], [6.749, 6.064, 19.369], [5.727, 9.432, 23.137], [7.888, 5.668, 18.098], [4.506, 8.397, 18.691], [1.671, 6.384, 19.187], [2.962, 2.536, 19.61], [9.896, 1.04, 17.74], [0.521, 6.052, 23.126], [2.89, 4.356, 16.421], [8.486, 6.0, 22.921], [10.481, 2.318, 18.648], [5.544, 9.583, 18.122], [7.014, 1.342, 14.747], [5.611, 2.901, 16.429], [7.202, 2.563, 15.865]]}, "run_times": ["melt and quench of 2 cells with the learned potential PET-MAD, 64 runs (180 atoms): 2,883 to 8,793 s each on 4 vCPUs (AMD EPYC, Intel Xeon).", "r²SCAN relaxation, 114 runs (180 atoms): 167 to 1,161 s each on 16 vCPUs (AMD EPYC, Intel Xeon).", "HSE06 single point, 4 runs (180 atoms): 916 to 1,909 s each on 16 vCPUs (AMD EPYC, Intel Xeon).", "r²SCAN relaxation (180 atoms): 895 s on 16 vCPUs (AMD EPYC)."]}